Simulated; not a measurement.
{"formula": "ScTi2Ga4", "space_group": "I4/mmm", "property": "orbital make-up of the electronic states", "method": {"name": "r²SCAN, with Löwdin's projections of the states", "program": "our DFT code", "known_error": "In our tests on 61 crystals, our DFT code and VASP agreed within 0.05 eV on a centre and 1 point on a share nine times in ten, but another choice of orbitals often changes a share by 10 to 60% of itself, and typically moves a centre by 0.1 eV, or by 0.3 for an early metal's d and 0.7 for a metal's p."}, "notes": ["Our DFT code projects the states on free atoms' orbitals, made orthogonal by Löwdin's method, and our own script averages over energy, so counts and shares are approximate.", "A shell's centre is the mean energy of the middle 80% of its filled states, over all its element's atoms, and its marks are the means around their 10% and 90% points. Its count includes its share of the bonds, so a formally empty shell has one too.", "Energies are from the Fermi level, and states are counted down to −17 eV. A shell may have gaps between its marks, so its centre is a mean and needn't be a level. Weight in a distant band can pull a mark far out, and the centre too.", "Densities of states are of both spins, and are converged to about 5%, except beside narrow peaks and in dips. Those at the Fermi level are averaged over about 0.1 eV, so beside a steep edge they take in its tail.", "The rest of the states lies in shells that aren't named, such as most elements' outer s, or in no orbital, as between the atoms. Most metals' empty p shells aren't projected on, so their neighbours' counts and shares take in part of that weight.", "The d shell of Sc is wide enough to take in part of the neighbours' states, so its weight in the filled states and at the Fermi level can be too high.", "The remaining notes are on the crystal's structure and ground state.", "r²SCAN can give a metal moments that are too large, or that the real one lacks, and can choose the wrong order."], "structure": {"cell": {"a": 6.552, "c": 5.484}, "sites": [["Sc", "2a", 0, 0, 0], ["Ti", "4d", 0, 0.5, 0.25], ["Ga", "8h", 0.3014, 0.3014, 0]], "relaxed_in": "r²SCAN", "starting_structure": "a calculated one from the Materials Project"}, "values": {"filled_shells": {"Sc 3d": {"electrons_per_atom": 1.8, "centre_eV": -1.57, "lower_mark_eV": -5.8, "upper_mark_eV": -0.2}, "Ti 3d": {"electrons_per_atom": 3.0, "centre_eV": -1.61, "lower_mark_eV": -4.7, "upper_mark_eV": -0.2}, "Ga 4s": {"electrons_per_atom": 1.1, "centre_eV": -6.83, "lower_mark_eV": -9.5, "upper_mark_eV": -3.0}, "Ga 4p": {"electrons_per_atom": 2.4, "centre_eV": -3.15, "lower_mark_eV": -7.6, "upper_mark_eV": -0.9}}, "states_at_the_fermi_level_per_eV_per_atom": 0.49, "mean_states_per_eV_per_atom_in_ranges_from_the_fermi_level": {"−1.5 to 0 eV": 0.61, "−0.3 to 0 eV": 0.63, "0 to 0.3 eV": 0.47, "0 to 1.5 eV": 0.57}, "shares_at_the_fermi_level_percent": {"Ti 3d": 59, "Ga 4p": 20, "Sc 3d": 16, "Ga 4s": 2, "the rest": 3}, "states_at_the_fermi_level_per_eV_per_atom_of_its_element": {"Sc 3d": 0.56, "Ti 3d": 1.02, "Ga 4s": 0.016, "Ga 4p": 0.17}}, "ground_state": {"method": "r²SCAN", "program": "our DFT code", "energy_above_hull_meV_per_atom": 0, "magnetic_order": "antiferromagnetic"}, "notes_on_the_results": {"notes": ["Within 1.5 eV of the Fermi level the density of states, per eV and atom and averaged over about 0.1 eV, is highest (0.97) at the upper end of that range. Within 1.5 eV of the Fermi level it is lowest (0.46) at −0.75 eV."]}, "run_times": {"this_property": ["Our DFT code, r²SCAN single point with density of states, 2 runs (14 atoms, 252 k-points, 1,200-point k-mesh for the density of states, spin-polarised): 22 to 67 s each on 16 vCPUs."]}}